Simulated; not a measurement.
{"property": "formation energy and charge levels of a defect in a 2D semiconductor or insulator", "host": "monolayer WSe₂ (2H) under 4% biaxial tension", "formula": "WSe2", "defect": "I on a site of Se", "symbol": "I_Se", "series": ["Atoms on a site of Se, in monolayer WSe₂ under 4% biaxial tension, with what is put in changing", "I_Se in monolayer WSe₂, with the biaxial strain changing"], "method": "Plane-wave PAW DFT in our DFT code, on a free-standing monolayer that repeats only in its plane, with no symmetry and no vibrations. r²SCAN+rVV10 made 50 rough relaxations in a cell of 48 sites at one k-point, from different sites, remade bonds, random moves and net spins, and from the lowest neutral shapes among 120 relaxations in a learned potential. The search had no starts from the learned potential PET-MAD. In 3,051 other cases its starts gave a neutral form over 0.1 eV (4% of a typical gap) below the other first starts' in 1.0%, and such a form of another defect in 2.4%. That test covered only neutral states. r²SCAN+rVV10 relaxed the lowest few at each charge in the main cell of 108 sites at Γ, and HSE06, which has no dispersion here, relaxed the lowest few of those, and each charge's shape at the next. r²SCAN+rVV10 also tried HSE06's lowest. rev-vdW-DF2 relaxed only r²SCAN+rVV10's lowest, or failing that HSE06's. Each of these three functionals has its own lattice, which is strained and held. Forces were brought under 0.025 eV/Å. The charges from −2 to +2 were tried. The screened hybrid is a single point on HSE06's structure. It is r²SCAN with a share of exact exchange that follows the sheet's calculated screening, from 6% at short range to 100% at long range. Spin–orbit coupling is only in the values that name it, which are single points with any moment along the normal. Each listed charge's lowest state in the main cell was tested by our DFT code's search for lower electronic states. A charged cell is corrected to a lone defect by our own form of the dielectric-slab correction (after Komsa and others, Phys. Rev. X 4, 031044), with r²SCAN+rVV10's static polarisabilities and the far atoms' potentials.", "lab_check_and_known_error": "This kind missed its lab check for levels, sites and ionisation energies, and passed it for the type of doping. The levels were measured by tunnelling in Mo and W dichalcogenides on substrates, while these sheets are free, and are themselves uncertain by 0.1 to 0.35 eV. With spin–orbit shifts added, HSE06's one-electron levels missed 21 measured depths by 0.30 eV on average (14% of the gap, against a mark of 10%), mostly by being shallower, and ordered 87% of clearly different pairs rightly. Its charge transition levels missed 12 by 0.29 eV (15%), the screened hybrid's by 0.27 (14%), and both ordered only 55% rightly. HSE06 had the measured type of doping in 24 of 26 cases, and the site, shape or spin in 10 of 14, some of them measured on thicker crystals, and two hosts' ionisation energies missed by 3% on average. Before doubtful measurements were set aside those were 25 of 29, 10 of 15 and, for three hosts, 6%. No formation energy was checked against a measurement. In r²SCAN+rVV10, and mostly in Mo and W dichalcogenides, a cell about twice as large moved formation energies and levels by 0.02 eV on average (under 1% of the mean energy or gap), though a shallow carrier's can move by 0.2. In that functional VASP repeated 49 formation energies to 0.02 eV on average (0.7% of their mean size), and 99 levels to under 0.01 eV (0.3% of the gap). In 59 cases from across this kind, a search with three times the starts found an HSE06 state that was over 0.1 eV lower (4% of a typical gap) at 10 of 195 charges, by up to 0.85 eV, though at none in a Mo or W dichalcogenide.", "definitions": "A defect counts as named while its guests stay near their sites and no other atom leaves its own by most of a bond. Other defects of the same atoms, such as swaps, weren't searched in full. Charge transition levels are thermodynamic, between the lowest shapes and spins found at each charge, and include the weakly screened energy of charging a sheet in vacuum. Of the band gaps, only the screened hybrid's and G₀W₀'s have that energy too, so a level just beyond another method's edge (a negative depth) can be inside a free sheet's gap. The screened hybrid's depths can be a few tenths of an eV too large, as its gap is mostly wider than G₀W₀'s and lacks spin–orbit coupling. A substrate or a dielectric would narrow the gap, and make donors and acceptors shallower. A carrier spreads over the cell if its mean weight on the outer half of the atoms is over 60% of that on all. A charge that is only such a carrier isn't counted, and a method that doesn't hold a charge has no value for its levels. A defect that is positive at mid-gap acts as a donor, and one that is negative as an acceptor, while a neutral one may still be a deep trap. There two charges are given where a level lies within 0.1 eV, and a neutral defect's spread carrier counts as given up. The screening length is 2π times the in-plane polarisability. One-electron levels are Kohn–Sham eigenvalues above that method's valence band, aligned by the far atoms with no charge correction. They're among the ten bands on either side of the last filled one, less those that spread over the cell. Without spin or spin–orbit coupling each holds two electrons. HSE06's solid reservoirs have r²SCAN+rVV10's cells, which are scaled to its own minimum unless they hold layers, chains or molecules. In a limit that is rich in one of the host's elements, the monolayer sets the other's, and no further compound is considered. A method in which the monolayer is unstable against its elements has no such limits. Heights count from the bent sheet, and nearest atoms are in Å from the defect's middle, with z along the normal. Moments are Hirshfeld's. A small v is a vacancy.", "notes": ["At the charge +2, r²SCAN+rVV10 didn't hold a further hole at the defect.", "At the charge -1, r²SCAN+rVV10 didn't hold a further electron at the defect.", "At the charge -2, r²SCAN+rVV10 didn't hold a further electron at the defect."], "host_values": {"lattice_constants_Å": {"HSE06": [3.419], "r²SCAN+rVV10": [3.431], "rev-vdW-DF2": [3.437]}, "bonds_in_HSE06_Å": {"W–Se": [2.55]}, "band_gap_eV": {"HSE06": 1.49, "screened hybrid": 1.95, "r²SCAN+rVV10": 1.12, "rev-vdW-DF2": 1.09, "r²SCAN+rVV10 with spin–orbit coupling": 0.96}, "valence_band_from_the_vacuum_eV": {"HSE06": -5.59, "screened hybrid": -5.85, "r²SCAN+rVV10": -5.4, "rev-vdW-DF2": -5.42, "r²SCAN+rVV10 with spin–orbit coupling": -5.26}, "static_screening_length_in_r²SCAN+rVV10_Å": 47.7, "formation_energy_eV_per_formula_unit": {"HSE06": -1.8, "r²SCAN+rVV10": -1.48, "rev-vdW-DF2": -1.35}}, "formation_energy_when_neutral_eV": {"caution": "Some of these results are doubtful; see the notes after them.", "from solid I (Cmce) and solid Se (P3_121)": {"HSE06": 2.06, "r²SCAN+rVV10": 1.95, "rev-vdW-DF2": 1.89}, "on the two limits": "They are lower bounds, since a guest's own compounds with the host's elements may form first, which can raise them by several eV.", "W-rich, with I from solid I (Cmce)": {"HSE06": 1.16, "r²SCAN+rVV10": 1.21, "rev-vdW-DF2": 1.21}, "Se-rich, with I from solid I (Cmce)": {"HSE06": 2.06, "r²SCAN+rVV10": 1.95, "rev-vdW-DF2": 1.89}, "notes_on_the_results": {"caution": ["A carrier spreads over the cell, so this value depends on the cell's size. In r²SCAN+rVV10 it moves by +0.23 eV from Γ to the zone's boundary."]}}, "charge_with_the_Fermi_level_at_mid_gap": {"HSE06": "+1", "screened hybrid": "+1", "r²SCAN+rVV10": "+1", "rev-vdW-DF2": "+1"}, "charges_stable_within_the_gap": {"HSE06": [1, 0], "screened hybrid": [1, 0]}, "charge_transition_levels": [{"transition": "(+1/0)", "caution": "Some of these results are doubtful; see the notes after them.", "from_the_vacuum_eV": {"HSE06": -4.56, "screened hybrid": -4.6, "r²SCAN+rVV10": -4.68, "rev-vdW-DF2": -4.7, "r²SCAN+rVV10 with spin–orbit coupling": -4.69}, "above_the_valence_band_eV": {"HSE06": 1.03, "screened hybrid": 1.25, "r²SCAN+rVV10": 0.72, "rev-vdW-DF2": 0.72, "r²SCAN+rVV10 with spin–orbit coupling": 0.58}, "below_the_conduction_band_eV": {"HSE06": 0.46, "screened hybrid": 0.7, "r²SCAN+rVV10": 0.4, "rev-vdW-DF2": 0.37, "r²SCAN+rVV10 with spin–orbit coupling": 0.39}, "notes_on_the_results": {"caution": ["A carrier spreads over the cell, so this is a shallow, band-like level whose depth is mostly set by the cell's size, above all in the screened hybrid. In r²SCAN+rVV10 it moves by +0.22 eV from Γ to the zone's boundary."]}}], "agreement_of_the_methods": "HSE06, r²SCAN+rVV10 and rev-vdW-DF2 agree on the sign of the formation energy from the elements, and span 0.17 eV, or 8% of the largest. HSE06, screened hybrid, r²SCAN+rVV10 and rev-vdW-DF2 agree on its charge at mid-gap. From the vacuum, the 4 functionals' (+1/0) levels span 0.14 eV, or 9% of HSE06's gap.", "states": [{"charge": 1, "method": "HSE06", "net_spin_μB": 0, "structure": "One I lies 0.26 Å outwards from a site of Se, with 3 W at 2.76 Å.", "Bader_charges_e": ["I -0.24"], "one_electron_levels_in_the_gap_eV": {"HSE06": [], "r²SCAN+rVV10 with spin–orbit coupling": []}, "charge_correction_eV": 0.72, "nearest_atoms": ["I 0.00 0.00 1.93", "W 0.00 -2.04 0.07", "W 1.77 1.02 0.07", "W -1.77 1.02 0.07", "Se 0.00 0.00 -1.47", "Se 1.74 -3.02 1.66", "Se 3.48 0.00 1.66", "Se -3.48 0.00 1.66", "Se -1.74 3.01 1.66", "Se 1.74 3.02 1.66", "Se -1.74 -3.02 1.66"]}, {"charge": 0, "method": "HSE06", "net_spin_μB": 1, "structure": "One I lies 0.24 Å outwards from a site of Se, with 3 W at 2.76 Å.", "largest_moments_μB": ["W 0.17", "W 0.17", "W -0.09", "W 0.08", "W 0.08", "W 0.07", "W 0.07"], "Bader_charges_e": ["I -0.26"], "electrons_spread_over_the_cell": 1, "one_electron_levels_in_the_gap_eV": {"HSE06": [], "r²SCAN+rVV10 with spin–orbit coupling": []}, "nearest_atoms": ["I 0.00 0.00 1.91", "W 0.00 -2.05 0.07", "W -1.78 1.03 0.07", "W 1.78 1.03 0.07", "Se 0.00 0.00 -1.46", "Se 1.74 -3.02 1.65", "Se -3.49 -0.01 1.65", "Se -1.75 -3.02 1.65", "Se -1.74 3.02 1.65", "Se 3.48 0.00 1.66", "Se 1.74 3.02 1.66"]}], "run_times": ["r²SCAN+rVV10 single point in our DFT code (48 atoms): 34 s on 4 vCPUs (Intel Xeon).", "r²SCAN+rVV10 rough relaxations of the search, up to eight in turn, in our DFT code, 14 runs (48 atoms): 32 to 4,042 s each on 4 vCPUs (AMD EPYC 9755).", "relaxations with a learned potential, and not DFT (48 atoms): 4 s on one shared H100.", "r²SCAN+rVV10 single point in our DFT code, 4 runs (108 atoms): 76 to 236 s each on 16 vCPUs (AMD EPYC 9755, Intel Xeon, Intel Xeon 6975P-C).", "r²SCAN+rVV10 relaxation in our DFT code, 10 runs (108 atoms): 88 to 1,212 s each on 16 vCPUs (AMD EPYC 9755, Intel Xeon 6975P-C).", "HSE06 single point in our DFT code (108 atoms): 291 s on 16 vCPUs (AMD EPYC 9755).", "HSE06 relaxation in our DFT code, 2 runs (108 atoms): 15 to 27 s each on one H100.", "HSE06 search for a lower electronic state in our DFT code, 2 runs (108 atoms): 62 to 68 s each on one H100.", "r²SCAN+rVV10 search for a lower electronic state in our DFT code, 2 runs (108 atoms): 793 to 924 s each on 16 vCPUs (AMD EPYC 9755).", "screened hybrid single point in our DFT code (108 atoms): 25 s on one H100.", "screened hybrid single point with a search for a lower electronic state in our DFT code, 2 runs (108 atoms): 45 to 193 s each on one H100.", "rev-vdW-DF2 single point in our DFT code (108 atoms): 64 s on 16 vCPUs (Intel Xeon).", "rev-vdW-DF2 relaxation with a search for a lower electronic state in our DFT code, 2 runs (108 atoms): 155 to 480 s each on 16 vCPUs (AMD EPYC 9755).", "r²SCAN+rVV10 spin–orbit single point in our DFT code (108 atoms): 15 s on one H100.", "r²SCAN+rVV10 spin–orbit single point with a search for a lower electronic state in our DFT code, 2 runs (108 atoms): 22 to 82 s each on one H100."]}